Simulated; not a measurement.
{"formula": "SrLa3Co8P8", "space_group": "P4/mmm", "property": "electric field gradients and quadrupole couplings", "method": {"name": "r²SCAN", "program": "dft", "known_error": "In our tests on 74 crystals, none a known magnet or with a U, 83 quadrupole couplings lay typically 10% from the measured ones, but small ones can be far off, and in four salts with nearly degenerate d orbitals Fe's Mössbauer splittings were mostly 1.6 to 3 times too large."}, "notes": ["The gradients are for atoms at rest. Vzz is the tensor's principal value of largest size. A coupling is the size of eQVzz/h, for the isotope's tabulated quadrupole moment Q (Stone, IAEA, INDC(NDS)-0833, 2021). A site's number counts its element's sites in the structure's order.", "The gradients are those of the magnetic state, whose order, uneven filling of the orbitals or slight distortion can give a site a gradient or an asymmetry that the structure's symmetry forbids. Where it makes a site's atoms differ, the largest is given. An NQR line leaves out the hyperfine field of that order, which would split it.", "The remaining notes are on the crystal's structure and ground state.", "r²SCAN puts the magnetic metals Cr, Fe and Co too low in energy beside many of their compounds, so one that has been made can seem unstable, most of all where that element is among its competing phases.", "r²SCAN can give a metal moments that are too large, or that the real one lacks, and can choose the wrong order."], "caution": "The crystal's structure or ground state is in some doubt; see the notes after the results.", "structure": {"cell": {"a": 3.804, "c": 22.229}, "sites": [["Sr", "1a", 0, 0, 0], ["La", "1b", 0, 0, 0.5], ["La", "2h", 0.5, 0.5, 0.2532], ["Co", "4i", 0, 0.5, 0.1278], ["Co", "4i", 0, 0.5, 0.376], ["P", "2g", 0, 0, 0.1772], ["P", "2g", 0, 0, 0.3261], ["P", "2h", 0.5, 0.5, 0.0783], ["P", "2h", 0.5, 0.5, 0.4257]], "relaxed_in": "r²SCAN", "starting_structure": "a guess, made by putting other elements into another crystal's structure, and relaxing or resizing it with learned potentials"}, "values": {"sites": {"Sr": {"Vzz_1e21_V_per_m2": -2.77, "asymmetry": 0.0, "isotope": "87Sr", "quadrupole_coupling_size_MHz": 20.4, "highest_NQR_line_MHz": 3.4}, "La1": {"Vzz_1e21_V_per_m2": -2.75, "asymmetry": 0.0, "isotope": "139La", "quadrupole_coupling_size_MHz": 13.7, "highest_NQR_line_MHz": 2.93}, "La2": {"Vzz_1e21_V_per_m2": -2.63, "asymmetry": 0.0, "isotope": "139La", "quadrupole_coupling_size_MHz": 13.1, "highest_NQR_line_MHz": 2.8}, "Co1": {"Vzz_1e21_V_per_m2": -1.48, "asymmetry": 0.2, "Vzz_axis": "along c", "isotope": "59Co", "quadrupole_coupling_size_MHz": 15.0, "highest_NQR_line_MHz": 3.2}, "Co2": {"Vzz_1e21_V_per_m2": -1.43, "asymmetry": 0.05, "Vzz_axis": "along c", "isotope": "59Co", "quadrupole_coupling_size_MHz": 14.5, "highest_NQR_line_MHz": 3.11}, "P1": {"Vzz_1e21_V_per_m2": 1.67, "asymmetry": 0.0}, "P2": {"Vzz_1e21_V_per_m2": 1.64, "asymmetry": 0.0}, "P3": {"Vzz_1e21_V_per_m2": 1.05, "asymmetry": 0.0}, "P4": {"Vzz_1e21_V_per_m2": 1.73, "asymmetry": 0.0}}}, "ground_state": {"method": "r²SCAN", "program": "dft", "energy_above_hull_meV_per_atom": 2, "magnetic_order": "ferromagnetic", "kind_of_order_is_decided_in_this_method": false}, "notes_on_the_results": {"notes": ["By Löwdin's projections, Co1's d orbitals hold 7.98 electrons, and dxy + dx²−y² − (dxz + dyz)/2 − dz² is −0.19, with z along the axis of Vzz; Co2's d orbitals hold 7.98 electrons, and dxy + dx²−y² − (dxz + dyz)/2 − dz² is −0.15, with z along the axis of Vzz. These counts move charge from anions to cations, so they compare only between sites with like neighbours, and to about 0.03 electron. A positive imbalance makes Vzz more positive, but uneven p orbitals, which aren't counted, often outweigh it.", "At Sr, La1, La2, P1, P2, P3 and P4, a coarser mesh of k-points may change the gradient by up to a quarter, or by 0.04 × 10²¹ V/m² where it is small.", "The remaining notes are on the crystal's structure and ground state.", "The magnetic order is undecided, since the lowest states are too close to rank with confidence."]}, "run_times": {"this_property": ["r²SCAN single point with electric field gradients, 2 runs (20 atoms, spin-polarised): 73 s (324 k-points) and 84 s (576 k-points) on 16 vCPUs (AMD EPYC).", "r²SCAN single point (20 atoms, 392 k-points, spin-polarised): 1.8 min on 16 vCPUs (AMD EPYC).", "Together these used 70 vCPU-minutes."]}}